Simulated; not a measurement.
{"formula": "BaZn2Ge2", "space_group": "P4/nmm", "property": "electric field gradients and quadrupole couplings", "method": {"name": "r²SCAN", "program": "dft", "known_error": "In our tests on 74 crystals, 83 quadrupole couplings of various elements lay typically 10% from the measured ones, and within 25% four times in five, though small ones can be far off."}, "notes": ["The gradients are for atoms at rest. Vzz is the tensor's principal value of largest size. A coupling is the size of eQVzz/h, for the isotope's tabulated quadrupole moment Q (Stone, IAEA, INDC(NDS)-0833, 2021). A site's number counts its element's sites in the structure's order."], "caution": "Some of these results are doubtful; see the notes after them.", "values": {"sites": {"Ba": {"Vzz_1e21_V_per_m2": 3.69, "asymmetry": 0.0, "isotope": "137Ba", "quadrupole_coupling_size_MHz": 21.0, "highest_NQR_line_MHz": 10.5}, "Zn1": {"Vzz_1e21_V_per_m2": -1.85, "asymmetry": 0.0, "Vzz_axis": "along c", "isotope": "67Zn", "quadrupole_coupling_size_MHz": 5.45, "highest_NQR_line_MHz": 1.63}, "Zn2": {"Vzz_1e21_V_per_m2": -1.86, "asymmetry": 0.0, "Vzz_axis": "along c (towards a neighbouring Ge)", "isotope": "67Zn", "quadrupole_coupling_size_MHz": 5.49, "highest_NQR_line_MHz": 1.65}, "Ge1": {"Vzz_1e21_V_per_m2": -14.8, "asymmetry": 0.0, "isotope": "73Ge", "quadrupole_coupling_size_MHz": 70.0, "highest_NQR_line_MHz": 11.7}, "Ge2": {"Vzz_1e21_V_per_m2": 0.99, "asymmetry": 0.0, "isotope": "73Ge", "quadrupole_coupling_size_MHz": 4.67, "highest_NQR_line_MHz": 0.778}}}, "structure": {"origin_choice": 2, "cell": {"a": 4.499, "c": 10.66}, "sites": [["Ba", "2c", 0.25, 0.25, 0.2467], ["Zn", "2a", 0.75, 0.25, 0], ["Zn", "2c", 0.25, 0.25, 0.6291], ["Ge", "2b", 0.75, 0.25, 0.5], ["Ge", "2c", 0.25, 0.25, 0.8707]], "relaxed_in": "r²SCAN", "starting_structure": "a calculated one from the Alexandria database"}, "ground_state": {"method": "r²SCAN", "program": "dft", "energy_above_hull_meV_per_atom": 9, "magnetic_order": "none"}, "notes_on_the_results": {"notes": ["At Ba, Ge1 and Ge2, a coarser mesh of k-points may change the gradient by up to a quarter, or by 0.04 × 10²¹ V/m² where it is small.", "The remaining notes are on the crystal's structure and ground state.", "The crystal lies 9 meV per atom above another structure of this formula, one from the Materials Project in space group I4/mmm."]}, "run_times": {"this_property": ["r²SCAN single point with electric field gradients (10 atoms, 1,960 k-points): 12 s on 16 vCPUs (AMD EPYC).", "r²SCAN single point with electric field gradients (10 atoms, 864 k-points): 24 s on 4 vCPUs (AMD EPYC).", "Together these used 4.8 vCPU-minutes."]}}